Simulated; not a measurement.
{"formula": "Hg2ZnSe3", "space_group": "Cc", "property": "surface energy and work function", "of": {"face": "(1 1 0)", "terminations": ["Se, with Hg at 0.14 Å beneath it as cut", "Hg, with Se at 0.34 Å and Hg at 1.01 Å beneath it as cut"]}, "method": {"name": "r²SCAN+rVV10 on a slab", "program": "dft", "known_error": "In our r²SCAN tests, work functions were 0.2 eV too low on average and up to 0.7 (37 faces of 16 crystals), and five elements' mean surface energies within 21% of measurement; compounds' are untested."}, "notes": ["The surface stress is rough: in our test on one face of a metal, it went from 0.8 to 1.9 N/m with the mesh and the thickness.", "The cut breaks 9.5 Hg–Se (2.66 Å) bonds per nm², for the two new faces together.", "The slab's two sides differ, so its energy and stress are their means, and any pair of numbers is in the order of the terminations.", "The slab is bare and stoichiometric. A learned potential (PET-OMat) chose its cut and starting positions, from which r²SCAN+rVV10 relaxed it, with its middle held. A reconstruction may have been missed, and no other thickness was tried.", "The values leave out spin–orbit coupling."], "caution": "Some of these results are doubtful; see the notes after them.", "structure": {"cell": {"a": 7.29, "b": 12.711, "c": 7.276, "beta": 109.05}, "sites": [["Hg", "4a", 0, 0.0847, 0], ["Hg", "4a", 0.0058, 0.2569, 0.5009], ["Zn", "4a", 0.0007, 0.4203, -0.0008], ["Se", "4a", 0.1147, 0.4287, 0.3566], ["Se", "4a", 0.1213, 0.2623, 0.8863], ["Se", "4a", 0.1468, 0.0852, 0.3861]], "relaxed_in": "r²SCAN+rVV10", "starting_structure": "a calculated one from the Alexandria database", "slab": {"atoms": 24, "thickness_A": 12.1, "surface_cell": {"a": 7.28, "b": 7.33, "gamma": 99.3}}}, "values": {"mean_surface_energy_J_per_m2": 0.47, "work_function_eV": null, "mean_tensile_surface_stress_averaged_over_directions_N_per_m": 0.0, "outer_atoms_move_out_from_slab_middle_A": [{"Se": 0.06}, {"Hg": -0.96}]}, "ground_state": {"method": "r²SCAN+rVV10", "program": "dft", "energy_above_hull_meV_per_atom": 23, "magnetic_order": "none"}, "notes_on_the_results": {"notes": ["The crystal has next to no gap, but the slab has one of 0.27 eV, and its Fermi level is taken at the middle of that. So its levels are unreliable, and aren't given as values.", "Relaxing moves Hg atoms by up to 1.1 Å, so the values are of a face that has rearranged, and may no longer end as it was cut.", "Another cut of this face gives 0.49 J/m², as the mean of its two sides.", "The remaining notes are on the crystal's structure and ground state.", "The ground state's bands, in r²SCAN+rVV10, touch or overlap only slightly, and that functional can close a real gap."]}, "run_times": {"this_property": ["The learned potential PET-OMat, first guess at the structure, which DFT may not use (12 atoms): 11 s on 4 vCPUs (AMD EPYC).", "The learned potential PET-OMat, screening and relaxations of candidate slabs, 3 runs (at most 112 atoms): from 65 s (1 face) to 6.3 min (14 faces) on 16 vCPUs, summing to 8.8 min.", "r²SCAN+rVV10 relaxation in a fixed cell (24 atoms, 25 k-points, cell with vacuum, 6 steps): 6 s on one H100 GPU.", "r²SCAN+rVV10 relaxation in a fixed cell (24 atoms, 25 k-points, cell with vacuum, 8 steps): 4.1 min on 4 vCPUs (AMD EPYC 9R45).", "r²SCAN+rVV10 single point, 3 runs: from 3.8 min (12 atoms, 704 k-points) to 4.6 min (24 atoms, 64 k-points, cell with vacuum) on 4 vCPUs, summing to 13 min.", "r²SCAN+rVV10 single point with band energies (24 atoms, 64 k-points, bands at 20 k-points, cell with vacuum): 2.3 min on 16 vCPUs (AMD EPYC).", "r²SCAN+rVV10 single point with band energies, 5 runs (cell with vacuum): from 63 s (24 atoms, 64 k-points, bands at 20 k-points) to 6.8 min (48 atoms, 40 k-points, bands at 17 k-points) on 16 vCPUs, summing to 14 min.", "r²SCAN+rVV10 relaxation in a fixed cell, 4 runs (cell with vacuum): from 60 s (24 atoms, 25 k-points, 8 steps) to 8.4 min (48 atoms, 15 k-points, 19 steps) on 16 vCPUs, summing to 14 min.", "r²SCAN+rVV10 single point, 7 runs: from 55 s (24 atoms, 64 k-points, cell with vacuum) to 5.0 min (24 atoms, 400 k-points) on 16 vCPUs, summing to 17 min.", "Together these used 16 vCPU-hours and 6 s of an H100.", "These runs were for 6 cuts of its faces together."]}}